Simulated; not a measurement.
{"film": "amorphous In–Ga–Zn oxide (In:Ga:Zn = 10:1:1)", "defect": "one added H", "series": "Added H atoms in amorphous In–Ga–Zn oxide (In:Ga:Zn = 10:1:1), from site to site", "method": "Plane-wave PAW DFT in our DFT code, at the one k-point (¼, ¼, ¼) and at the film's own fixed lattice. r²SCAN found the structures, with the middle of a smooth cutoff at 330 eV in the searches and then at 540 eV. HSE06, DD-PBE0 and HISS are single points at those structures, at 510 eV. DD-PBE0 has 1/ε∞ = 0.25 of exact exchange, by the film's calculated ε∞, and HISS is a double range-separated hybrid. An even number of electrons was relaxed without spin, and then tested for a lower magnetic state in r²SCAN, but in the hybrids only at saddles with a narrow gap. \"HSE06, relaxed\" is no single point, but has each structure converged again in HSE06. At each charge DFT relaxed starting structures about the site, and for a full shell that stayed there a learned potential proposed more. The lowest form at the site was taken, which needn't be the lowest in the cell. Where hops were searched, it then settled, step by step, into any lower minimum that it reaches with its electrons kept, either over less than 0.2 eV or, if that minimum is no hop away, by a way no higher than its lowest hop. Values are for the settled form unless they say otherwise. H was searched throughout one sphere, of radius 3.5 Å about an O, so its forms lie at different places. At +1 it's a hydroxyl. At −1 it was searched as H⁻ on metal, and separately as a hydroxyl beside two electrons that metals trap within 4.2 Å of the H, and a level takes the lower of those in each method unless it says otherwise. That second search mostly began by drawing two metals together as the O between them made way. It had no learned potential, hops or settling, so how fast its form arises is unknown, and charge 0 wasn't started from it. A hop moves an O or H by over 1.5 Å to another site, or changes what an H is bonded to. It keeps any trapped electrons at every minimum and saddle on its way, and in r²SCAN has a barrier back of at least 0.15 eV. Its barrier is r²SCAN's highest saddle over the start, with no zero-point energy or correction for images. Where it has several, those within 0.1 eV of that one were tested too, and some lower ones, as where its prefactor is large. Its rate adds the waiting time over any of them that lengthens the wait by a quarter or more in some method. An untested one may still be the slowest. A rate is along that one way, and counts no time in any minimum but the start. A hop's end may fall further. A single hop may be undone, so these aren't the activation energies of diffusion. Climbing-image nudged elastic bands (NEBs) ran towards the likeliest neighbouring minima. A saddle was sought at each hump, and any that converged was relaxed down both sides, until saddles, or NEBs with no hump, joined the two ends, or a few rounds had run. The lowest hops found are given, with each sort of end in turn. Rates are from harmonic transition-state theory with quantum modes and no thermal expansion, times Skodje and Truhlar's tunnelling factor for a parabolic barrier. A prefactor is one saddle's rate divided by exp(−barrier/kT), so it includes the zero-point energy, which the barrier leaves out. Every method's rate has r²SCAN's prefactor, in which any other mode within 15 cm⁻¹ of zero counts as 15. The modes are the whole cell's, at the lower cutoff. Structures and charges are r²SCAN's. In, Ga and Zn count as bonded to O within 2.65, 2.35 and 2.5 Å, and to H within 2.45, 2.2 and 2.25. A bond to O is broken or made if it passes that by 0.15 Å on both sides. Coordinates are in Å from the O, the vacant site, the H or the middle of two H.", "film's_making": "The film is modelled by 7 cubic, periodic and stoichiometric cells of 177 atoms, with no surface and no hydrogen of their own. A learned potential cooled each from a melt, at 30 K/ps from 1,900 to 700 K, at no pressure. Most compositions were cooled more slowly, but those like this one then tend to crystallise. 1 more of this film's cells was dropped for beginning to crystallise. r²SCAN relaxed the cells to zero pressure, though a cube keeps a shear stress of about 1 GPa, and aged them: it put a vacancy (neutral, and +2) or a proton at each O, or a hydride beside each metal atom, relaxed, undid that and relaxed again, and kept any form that was over 0.04 eV lower with no O–O or metal–metal bond. A wider search can still find lower ones. A sputtered or ALD film isn't made so, and its structure may differ.", "known_errors": "At 34 sites r²SCAN's search was repeated with twice the effort and another seed. Of their 50 lowest barriers, 37 stayed within 0.05 eV. The rest moved by a median of 24%, and three several-fold, mostly as the defect began in another form. At the full cutoff and with opposite finite differences, 12 hops' r²SCAN prefactors moved by 0.08 of a decade (root mean square; 20%), but the harmonic approximation itself wasn't tested. Converged again in cells eight times as large, in r²SCAN at the lower cutoff, 61 barriers moved by 0.10 eV (root mean square; 12% of their mean), and most where the defect rearranges the film widely. Nine more had saddles whose filled level lay over r²SCAN's conduction edge or within 0.3 eV of it, and at least four of those ionised. Even with their electrons kept at the defect, the nine fell by 25% on average (17% in HSE06 at those structures), and two by over 75%. At the same structures, 31 r²SCAN barriers differed in VASP by 0.05 eV (root mean square; 6%). Against the RPA at the same structures, 36 barriers of defects with H were on average 12% lower in r²SCAN, and 7 to 8% in HSE06 and DD-PBE0, while HISS's scattered by 12%. For 24 of bare vacancies, the root mean square difference was 5% in HSE06 and DD-PBE0, 10% in r²SCAN and 14% in HISS. ", "lab_check": "We found no measurement of single hops in a film, or of H⁻'s, so only H⁺'s long-range diffusion was tested. For H⁺ in crystalline In₂O₃, HSE06's diffusivity at 450 °C was 6 times the measured one, within our bar of 30 times, but its activation energy was 44% (0.21 eV) too high, which misses our bar of 25%. In amorphous InGaZnO₄, HSE06's diffusivity (a geometric mean of eight cells) was off from four measured ones by a factor of 12 (from the logarithms' root mean square), within the bar of 30, being about 12 times too low at 100 °C and 19 times too high at 400. Its activation energy was 54% (0.44 eV) over the slope through those four, which misses the bar of 25%, and the other methods' were 46 to 68% over. The search was widened after the first comparison, in which HSE06 had a factor of 14 and 61%. The four are from one study, by way of a later paper's figure, of films rich in H whose ratio we took to be 1:1:1, and don't lie on one line: deuterium's slope up to 200 °C is 0.89 eV, and H's from 300 °C is 1.29. In crystalline ZnO, where we set no bar as measured slopes disagree, HSE06's diffusivity at 300 °C was about 85 times two measured ones, which traps may lower. Models of films' anneals and transistors' drift that were built on like calculations have missed their tests against measurements.", "cell": {"atoms": "In60 Ga6 Zn6 O105", "side_Å": 13.24, "film's_density_g/cm³": 6.57}, "site": "cell 3, site 87, an O that was chosen at random, apart from its cell's others", "charges": [{"charge": "+1", "start": {"hydrogen_is": "a hydroxyl", "hydrogen": [{"nearest_O_Å": 1.008, "next_O_Å": 1.6, "between_those_O_Å": 2.61, "nearest_O's_metals": "In at 2.13 Å (6 O), In at 2.25 Å (6 O), In at 2.34 Å (6 O)", "Bader_charge_e": 0.62}]}, "search": "33 relaxations at neighbouring places, 66 NEBs and 84 saddles", "hops": [{"hop": "the proton moves to another O", "saddles_on_the_way": 2, "at_the_highest": "H turns on its O", "H_moves_Å": [3.01], "film's_change": {"furthest_move": "O by 0.65 Å", "move_over_0.5_Å": "2 O", "bonds_broken": "2 In–O", "bonds_made": "1 In–O and 1 Zn–O"}, "saddle": {"its_unstable_mode_moves_most": "H", "hydrogen": [{"nearest_O_Å": 0.968, "next_O_Å": 2.0, "between_those_O_Å": 2.95, "nearest_O's_metals": "In at 2.07 Å (5 O), In at 2.15 Å (6 O)", "Bader_charge_e": 0.55}], "atoms_within_3.5_Å_of_the_moving_H_xyz": "H 0.00 0.00 0.00; O -0.13 -0.33 -0.90; O -0.03 0.96 1.75; Zn -1.62 0.13 1.17; In 1.85 -0.56 -1.46; O -0.28 -1.98 1.40; In 1.69 1.91 0.94; In -1.62 0.54 -2.19; O -2.72 0.81 -0.28; O 2.87 0.66 -0.13; O 2.39 -2.18 -0.06; O -0.76 2.54 -2.01; In 0.54 -1.11 3.15", "imaginary_wavenumber_cm⁻¹": 273}, "end": {"hydrogen_is": "a hydroxyl", "hydrogen": [{"nearest_O_Å": 0.989, "next_O_Å": 1.84, "between_those_O_Å": 2.68, "nearest_O's_metals": "Zn at 2.09 Å (5 O), In at 2.09 Å (5 O), In at 2.22 Å (6 O)", "Bader_charge_e": 0.59}]}, "end_over_the_start_eV": {"r²SCAN": 0.3, "HSE06": 0.24, "DD-PBE0": 0.25, "HISS": 0.25, "HSE06, relaxed": 0.24}, "barrier_eV": {"r²SCAN": 0.75, "HSE06": 0.7, "DD-PBE0": 0.71, "HISS": 0.68, "HSE06, relaxed": 0.69}, "barrier's_range_across_methods": {"eV": 0.06, "percent_of_their_mean": 9}, "zero-point_change_eV": 0.0, "rates": {"100 °C": {"prefactor_THz": 22.0, "log10_of_the_rate_per_second": {"r²SCAN": 3.3, "HSE06": 3.8, "DD-PBE0": 3.8, "HISS": 4.1, "HSE06, relaxed": 4.0}, "range_in_decades": 0.8, "H's_rate_over_D's": 1.1}, "250 °C": {"prefactor_THz": 27.0, "log10_of_the_rate_per_second": {"r²SCAN": 6.3, "HSE06": 6.7, "DD-PBE0": 6.6, "HISS": 6.8, "HSE06, relaxed": 6.8}, "range_in_decades": 0.6, "H's_rate_over_D's": 1.1}, "400 °C": {"prefactor_THz": 31.0, "log10_of_the_rate_per_second": {"r²SCAN": 7.9, "HSE06": 8.2, "DD-PBE0": 8.2, "HISS": 8.4, "HSE06, relaxed": 8.3}, "range_in_decades": 0.5, "H's_rate_over_D's": 1.1}}}, {"hop": "the proton moves to another O", "saddles_on_the_way": 4, "at_the_highest": "H turns on its O", "H_moves_Å": [2.84], "film's_change": {"furthest_move": "O by 0.65 Å", "move_over_0.5_Å": "3 O", "bonds_broken": "3 In–O", "bonds_made": "1 In–O and 1 Zn–O"}, "saddle": {"its_unstable_mode_moves_most": "H", "hydrogen": [{"nearest_O_Å": 0.964, "next_O_Å": 2.0, "between_those_O_Å": 2.84, "nearest_O's_metals": "In at 2.04 Å (5 O), In at 2.14 Å (6 O), In at 2.64 Å (6 O)", "Bader_charge_e": 0.56}], "atoms_within_3.5_Å_of_the_moving_H_xyz": "H 0.00 0.00 0.00; O -0.61 0.28 -0.69; O 0.97 -1.56 0.78; In 0.38 -0.23 2.31; O 1.67 1.18 1.28; In -0.05 -2.28 -0.99; In 2.61 -0.17 -0.10; In -2.60 0.25 -0.27; O 1.52 -1.17 -1.91; In 0.25 0.65 -2.62; O 1.75 1.50 -1.46; O -1.98 -1.92 0.00; In 0.94 2.81 -0.07; O -0.86 1.35 2.76; O -1.00 3.01 0.39", "imaginary_wavenumber_cm⁻¹": 316}, "end": {"hydrogen_is": "a hydroxyl", "hydrogen": [{"nearest_O_Å": 0.998, "next_O_Å": 1.64, "between_those_O_Å": 2.64, "nearest_O's_metals": "In at 2.05 Å (5 O), In at 2.21 Å (6 O)", "Bader_charge_e": 0.58}]}, "end_over_the_start_eV": {"r²SCAN": 0.79, "HSE06": 0.64, "DD-PBE0": 0.65, "HISS": 0.56, "HSE06, relaxed": 0.63}, "barrier_eV": {"r²SCAN": 0.95, "HSE06": 0.83, "DD-PBE0": 0.84, "HISS": 0.76, "HSE06, relaxed": 0.83}, "barrier's_range_across_methods": {"eV": 0.19, "percent_of_their_mean": 22}, "zero-point_change_eV": 0.01, "rates": {"100 °C": {"prefactor_THz": 8.8, "log10_of_the_rate_per_second": {"r²SCAN": 0.1, "HSE06": 1.7, "DD-PBE0": 1.6, "HISS": 2.6, "HSE06, relaxed": 1.7}, "range_in_decades": 2.6, "H's_rate_over_D's": 1.1}, "250 °C": {"prefactor_THz": 11.0, "log10_of_the_rate_per_second": {"r²SCAN": 3.9, "HSE06": 5.0, "DD-PBE0": 5.0, "HISS": 5.7, "HSE06, relaxed": 5.0}, "range_in_decades": 1.8, "H's_rate_over_D's": 1.1}, "400 °C": {"prefactor_THz": 13.0, "log10_of_the_rate_per_second": {"r²SCAN": 6.0, "HSE06": 6.9, "DD-PBE0": 6.8, "HISS": 7.4, "HSE06, relaxed": 6.9}, "range_in_decades": 1.4, "H's_rate_over_D's": 1.1}}}, {"hop": "the proton moves to another O", "saddles_on_the_way": 2, "H_moves_Å": [3.94], "film's_change": {"furthest_move": "Zn by 0.71 Å", "move_over_0.5_Å": "2 Zn and 1 O", "bonds_made": "2 Zn–O"}, "saddle": {"its_unstable_mode_moves_most": "H", "hydrogen": [{"nearest_O_Å": 1.193, "next_O_Å": 1.21, "between_those_O_Å": 2.38, "nearest_O's_metals": "Zn at 1.92 Å (4 O), In at 2.23 Å (5 O), In at 2.27 Å (6 O)", "Bader_charge_e": 0.59}], "atoms_within_3.5_Å_of_the_moving_H_xyz": "H 0.00 0.00 0.00; O -0.78 0.03 0.90; O 0.65 0.21 -1.00; In 1.51 1.52 0.35; In -1.81 -0.91 -0.85; O -0.20 -2.44 -1.22; O -2.13 1.15 -1.30; Zn -0.66 -0.89 2.58; In 1.64 -1.37 -2.02; Zn -0.55 2.12 -1.99; In -1.43 1.81 2.15; O 2.47 -2.20 -0.23; O 0.56 2.77 1.74; O 2.48 0.58 2.13; O 0.68 -2.25 2.45; O 0.78 3.19 -0.99; In 0.87 -3.30 0.57", "imaginary_wavenumber_cm⁻¹": 696}, "end": {"hydrogen_is": "a hydroxyl", "hydrogen": [{"nearest_O_Å": 0.994, "next_O_Å": 1.72, "between_those_O_Å": 2.65, "nearest_O's_metals": "In at 2.26 Å (6 O), Zn at 2.29 Å (5 O), In at 2.31 Å (6 O), In at 2.35 Å (6 O)", "Bader_charge_e": 0.59}]}, "end_over_the_start_eV": {"r²SCAN": 0.9, "HSE06": 0.86, "DD-PBE0": 0.86, "HISS": 0.85}, "barrier_eV": {"r²SCAN": 1.14, "HSE06": 1.14, "DD-PBE0": 1.15, "HISS": 1.21, "HSE06, relaxed": 1.12}, "barrier's_range_across_methods": {"eV": 0.09, "percent_of_their_mean": 7}, "zero-point_change_eV": -0.12, "other_saddles_that_slow_it": [{"over_r²SCAN's_highest_eV": {"r²SCAN": -0.07, "HSE06": -0.08, "DD-PBE0": -0.09, "HISS": -0.12}, "imaginary_wavenumber_cm⁻¹": 319, "zero-point_change_eV": -0.02, "prefactor_THz": {"100 °C": 18.0, "250 °C": 21.0, "400 °C": 24.0}}], "rates": {"100 °C": {"prefactor_THz": 720.0, "log10_of_the_rate_per_second": {"r²SCAN": -1.2, "HSE06": -1.1, "DD-PBE0": -1.2, "HISS": -1.8, "HSE06, relaxed": -0.9}, "range_in_decades": 0.8, "H's_rate_over_D's": 1.6}, "250 °C": {"prefactor_THz": 280.0, "log10_of_the_rate_per_second": {"r²SCAN": 2.9, "HSE06": 3.0, "DD-PBE0": 2.9, "HISS": 2.5, "HSE06, relaxed": 3.1}, "range_in_decades": 0.6, "H's_rate_over_D's": 1.5}, "400 °C": {"prefactor_THz": 180.0, "log10_of_the_rate_per_second": {"r²SCAN": 5.2, "HSE06": 5.3, "DD-PBE0": 5.2, "HISS": 4.9, "HSE06, relaxed": 5.4}, "range_in_decades": 0.5, "H's_rate_over_D's": 1.4}}, "notes": ["At the end, relaxing in HSE06 led to another structure, with a move of 0.5 Å, so that has no value.", "Its rates, and H's over D's (in r²SCAN), count the other saddle given too, while the barrier and the prefactor beside them are those of r²SCAN's highest alone. A height over it is from single points at both saddles, as the search left them, with spin tested only at a narrow gap. Relaxed HSE06 takes HSE06's."]}], "notes": ["It also shifts to and from a neighbouring place, over less than 0.2 eV and with too low a barrier back to count as a hop."]}, {"charge": "−1", "start": {"hydrogen_is": "H on metal", "hydrogen": [{"nearest_O_Å": 2.748, "its_metals": "In at 1.82 Å (5 O), In at 2.15 Å (5 O)", "Bader_charge_e": -0.46}]}, "search": "22 relaxations at neighbouring places, 14 NEBs and 14 saddles", "ionising": "It can give electrons to the conduction band, as it becomes a hydroxyl. In r²SCAN the lowest such way found has its top 0.77 eV over the start. That is only an upper bound, and has no rate, since the band lies well over its true edge at this k-point. That way is lower than any hop that was found at this charge, so in r²SCAN it would probably ionise first.", "hops": [{"hop": "H moves among the metals", "saddles_on_the_way": 1, "H_moves_Å": [3.32], "film's_change": {"furthest_move": "O by 2.28 Å", "move_over_0.5_Å": "8 O and 1 Zn", "bonds_broken": "8 In–O and 1 Zn–O", "bonds_made": "6 In–O and 1 Zn–O"}, "saddle": {"its_unstable_mode_moves_most": "H", "hydrogen": [{"nearest_O_Å": 2.311, "its_metals": "In at 1.90 Å (5 O), In at 2.00 Å (5 O), In at 2.36 Å (4 O)", "Bader_charge_e": -0.4}], "atoms_within_3.5_Å_of_the_moving_H_xyz": "H 0.00 0.00 0.00; In -1.19 -1.01 1.07; In 1.40 -0.93 -1.08; O -0.01 2.09 -0.98; O -0.06 -2.25 -0.57; In -1.03 0.63 -2.03; O 0.15 1.49 1.93; O -2.39 0.85 0.67; O 2.73 0.11 0.12; In -1.12 2.73 0.71; In 2.15 1.50 1.55; O -0.13 -1.12 -2.95; O -2.88 -1.84 0.16", "imaginary_wavenumber_cm⁻¹": 282}, "end": {"hydrogen_is": "H on metal", "hydrogen": [{"nearest_O_Å": 2.276, "its_metals": "In at 1.89 Å (5 O), Zn at 1.95 Å (4 O), In at 2.02 Å (4 O)", "Bader_charge_e": -0.48}]}, "end_over_the_start_eV": {"r²SCAN": 0.23, "HSE06": 0.27, "DD-PBE0": 0.28, "HISS": 0.34, "HSE06, relaxed": 0.26}, "barrier_eV": {"r²SCAN": 1.91, "HSE06": 1.94, "DD-PBE0": 1.95, "HISS": 2.08, "HSE06, relaxed": 1.94}, "barrier's_range_across_methods": {"eV": 0.17, "percent_of_their_mean": 8}, "zero-point_change_eV": -0.03, "rates": {"100 °C": {"prefactor_THz": 68.0, "log10_of_the_rate_per_second": {"r²SCAN": -12.0, "HSE06": -12.3, "DD-PBE0": -12.4, "HISS": -14.3, "HSE06, relaxed": -12.3}, "range_in_decades": 2.2, "H's_rate_over_D's": 1.2}, "250 °C": {"prefactor_THz": 63.0, "log10_of_the_rate_per_second": {"r²SCAN": -4.6, "HSE06": -4.9, "DD-PBE0": -4.9, "HISS": -6.2, "HSE06, relaxed": -4.8}, "range_in_decades": 1.6, "H's_rate_over_D's": 1.2}, "400 °C": {"prefactor_THz": 61.0, "log10_of_the_rate_per_second": {"r²SCAN": -0.5, "HSE06": -0.7, "DD-PBE0": -0.8, "HISS": -1.8, "HSE06, relaxed": -0.7}, "range_in_decades": 1.2, "H's_rate_over_D's": 1.2}}}]}], "note_on_the_runs": "A run of rough relaxations has up to four, with the time of all and the steps of the longest.", "run_times": ["rough r²SCAN relaxations of a search, in our DFT code, 16 runs (178 atoms): 116 to 769 s each on 8 vCPUs (AMD EPYC, Intel Xeon).", "rough r²SCAN bands, with their saddles and descents, in our DFT code, 80 runs (178 atoms): 103 to 3,559 s each on 8 vCPUs (AMD EPYC, Intel Xeon).", "r²SCAN saddle search and single point, in our DFT code, 5 runs (178 atoms): 211 to 395 s each on 8 vCPUs (AMD EPYC, Intel Xeon).", "single points in HSE06, DD-PBE0, HISS, with the search for lower states, in our DFT code, 8 runs (178 atoms): 39 to 52 s each on one H200.", "HSE06 saddle search and single point, in our DFT code, 4 runs (178 atoms): 30 to 37 s each on one H200.", "r²SCAN relaxation and single point, in our DFT code, 4 runs (178 atoms): 194 to 218 s each on 8 vCPUs (AMD EPYC).", "HSE06 relaxation and single point, in our DFT code, 4 runs (178 atoms): 22 s each on one H200.", "the whole cell's rough r²SCAN force constants, by finite differences, in our DFT code, 6 runs (178 atoms): 201 to 256 s each on one H200.", "the whole cell's rough r²SCAN force constants, by finite differences, in our DFT code (178 atoms): 262 s on one H100.", "single points in r²SCAN, HSE06, DD-PBE0, HISS, with the search for lower states, in our DFT code, 2 runs (178 atoms): 42 to 68 s each on one H100."]}